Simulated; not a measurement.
{"formula": "PbBi2S4", "space_group": "Pnma", "property": "lattice thermal conductivity", "of": {"temperature_K": 600}, "method": {"name": "the phonons' Boltzmann equation with three-phonon, four-phonon and isotope scattering, and wave-like tunnelling between branches, on forces from r²SCAN+rVV10", "program": "The DFT code, phono3py 4.13 and FourPhonon 1.3, with our own scripts for the force constants", "known_error": "In our tests near 300 K, some in PBEsol, crystals that were too anharmonic for this method or had imaginary modes came out at 0.3 to 4 times the measured value."}, "notes": ["An element's sites are numbered in the order in which the structure lists them.", "Wavevectors q are in the reciprocal axes of the conventional cell.", "The vibrations are calculated without spin–orbit coupling, which can shift them with such heavy atoms.", "The remaining notes are on the crystal's structure and ground state.", "The ground state's band edges weren't searched for again with spin–orbit coupling, so its gap with that may be too wide. The ground state's two gaps alone don't show whether spin–orbit coupling has inverted the bands.", "Without spin–orbit coupling, the gap in r²SCAN+rVV10 of a compound of Pb, Bi or Po can be far wider than the real one, as it is in PbTe and Bi₂Te₃.", "With spin–orbit coupling a gap in r²SCAN+rVV10 is usually too narrow, unless the bands are inverted, so it needn't be nearer the real one than the gap without."], "caution": "Some of these results are doubtful; see the notes after them.", "structure": {"cell": {"a": 11.846, "b": 4.062, "c": 14.552}, "sites": [["Pb", "4c", 0.2426, 0.25, 0.1532], ["Bi", "4c", 0.0699, 0.25, 0.8924], ["Bi", "4c", 0.0943, 0.25, 0.3978], ["S", "4c", 0.0146, 0.25, 0.2139], ["S", "4c", 0.0587, 0.25, 0.5904], ["S", "4c", 0.2653, 0.25, 0.8006], ["S", "4c", 0.3433, 0.25, 0.5148]], "relaxed_in": "r²SCAN+rVV10", "starting_structure": "a measured one from the Crystallography Open Database"}, "values": {"conductivity_W_per_m_K": null}, "ground_state": {"method": "r²SCAN+rVV10", "program": "dft", "energy_above_hull_meV_per_atom": 0, "magnetic_order": "none"}, "notes_on_the_results": {"notes": ["The conductivity isn't settled, since at 600 K the calculated widths of its phonons are on average 19.6% of their frequencies, counting none as over 100%, and we trust this perturbation theory only up to 8%. The fitted force constants give no imaginary phonon.", "The solution itself came to 0.51 W/(m K), as a mean over directions. That and the figures below may be far off, and count as no values. In our tests, crystals that were too anharmonic mostly came out at 0.4 to 0.9 times their measured conductivities, but CuI at 4 times. The force constants were fitted to the forces in 50 randomly displaced supercells, with Born charges found by perturbation theory with r²SCAN.", "By direction, the solution came to 0.44 W/(m K) along a, 0.63 along b and 0.45 along c.", "The heat capacity is 1.64 MJ/(m³ K). In displacements as large as classical thermal motion's, the cubic forces are 28% of the harmonic ones. The strongest bonds set that figure, which says little of a loosely held atom. Over all the modes, most of which carry little heat, the phonons' widths are on average 19.6% of their frequencies. Four-phonon collisions make 34% of the scattering of those that carry the heat.", "Half of the heat is carried by phonons below 44 cm⁻¹, and nine tenths below 179, in a spectrum that reaches 299. Half is carried by free paths of over 1.1 nm, in modes that hold 2.2% of the heat capacity. Half is carried by phonons that are faster than 1.2 km/s, and half by those that live longer than 0.95 ps. These medians follow whichever modes still carry the heat, so more scattering can raise them.", "By frequency, in steps of 25 cm⁻¹ from zero, the shares of the heat are 37, 15, 21, 7, 2, 3, 4, 3, 2 and 2%, with 3% above 250. By branch, counted from the lowest at each wavevector, the first 6 carry 17, 16, 8, 1, 2 and 1%, and the other 78 together 55%.", "These are the 8 modes with the largest shares of the heat on this mesh of 195 wavevectors, each with its number of equivalent wavevectors, its frequency, speed and lifetime, and their joint share: branch 2 at q = (1/5, 0, 0), ×2, 9 cm⁻¹, 1.6 km/s, 25 ps, 4.3%; branch 1 at q = (0, 1/13, 0), ×2, 11 cm⁻¹, 1.7 km/s, 14 ps, 3.4%; branch 3 at q = (0, 1/13, 0), ×2, 23 cm⁻¹, 2.9 km/s, 3.7 ps, 2.5%; branch 3 at q = (1/5, 0, 0), ×2, 12 cm⁻¹, 2.6 km/s, 4.6 ps, 2.2%; branch 2 at q = (1/5, 1/13, 1/3), ×8, 19 cm⁻¹, 1.3 km/s, 4.5 ps, 2.0%; branch 1 at q = (1/5, 1/13, 1/3), ×8, 16 cm⁻¹, 1.5 km/s, 3.0 ps, 1.8%; branch 1 at q = (1/5, 0, 1/3), ×4, 16 cm⁻¹, 1.7 km/s, 3.6 ps, 1.8%; branch 1 at q = (1/5, 1/13, 0), ×4, 13 cm⁻¹, 1.7 km/s, 4.3 ps, 1.7%. The modes nearest Γ also stand for the longer waves that the mesh misses, so their shares, and those of the lowest frequencies, depend on the mesh. The four-phonon rates are sampled at random, so the lifetime and share of a mode that is scattered mostly that way can be far off.", "It would be 17% higher without four-phonon scattering, the same with one isotope of each element, and the same by relaxation times, which treat every collision as resisting the flow. Tunnelling between modes gives 74% of it, or 0.38 W/(m K), which is left out of the shares of the heat above. Our own correction for the longest sound waves, which phono3py's mesh samples poorly, gives 3% of the conductivity. In grains of 100 nm, whose walls scatter every phonon, it is 0.50 W/(m K), or 98% as much. That includes 0.38 W/(m K) of tunnelling, which was calculated again with the walls' scattering added to the modes' widths. Of the heat in those grains, tunnelling aside, half is carried below 49 cm⁻¹ and nine tenths below 184, and the lowest three branches carry 38%. With tunnelling, the conductivity within such a grain is 0.43 W/(m K) along a, 0.62 along b and 0.45 along c. Tunnelling isn't calculated again for the mean values without four-phonon scattering and with one isotope of each element, but is held at 0.38 W/(m K).", "By the fitted force constants, the lowest optical mode at Γ is 24 cm⁻¹, with 62% of its kinetic energy on Bi (51% on Bi2 and 11% on Bi1), 21% on Pb and 17% on S; and the lowest mode of the waves that double the cell, at q = (0, 0, 1/2), is 15 cm⁻¹, moving the atoms mostly along a, with 56% of its kinetic energy on Bi (34% on Bi2 and 22% on Bi1), 28% on Pb and 16% on S. Under 40 cm⁻¹ the fit can be off by tens of cm⁻¹, and can hide a weak instability. A mode can be low because its atoms are heavy, so these shares needn't show which atom is held most loosely.", "At 600 K its phonons are strongly damped. Heat then also shifts their frequencies, which is left out, and can change the value by a third or more.", "A separate calculation of its harmonic spectrum, by frozen waves, found no imaginary mode at its own wavevectors.", "The remaining notes are on the crystal's structure and ground state.", "An estimate puts this formula's other structure higher. It rests on a stored DFT result in the DFT code's r²SCAN, shifted by a fit to the scale of the DFT code's r²SCAN+rVV10. Only the shift depends on a structure that a learned potential relaxed."]}, "run_times": {"this_property": ["Drawing of randomly displaced supercells: 1 s on 4 vCPUs (AMD EPYC).", "r²SCAN+rVV10 single point, 41 runs: from 32 s (112 atoms, 2 k-points) to 3.9 min (112 atoms, 4 k-points) on 4 vCPUs, summing to 68 min.", "r²SCAN+rVV10 single point, 12 runs: from 16 s (112 atoms, 4 k-points) to 2.3 min (140 atoms, 2×2×2 k-mesh) on 16 vCPUs, summing to 10 min.", "r²SCAN+rVV10 single point (112 atoms, 2 k-points): 4 s on one H100 GPU.", "r²SCAN DFPT permittivity and Born charges with their ground state (28 atoms, 40 k-points, further k-points of its own for the field's response): 9.5 min on 4 vCPUs (Intel Xeon 6975P-C).", "phono3py and FourPhonon, phonon Boltzmann transport with three-phonon scattering and randomly sampled four-phonon processes, after a fit of force constants to given forces (28 atoms, 195 three-phonon q-points): 5.8 min on 16 vCPUs (AMD EPYC).", "Together these used 9.4 vCPU-hours and 4 s of an H100."]}}